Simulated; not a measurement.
{"material": "amorphous Si₇₅Y₂₅ oxide", "family": "silicate glasses and oxynitrides", "design": {"base": "Si", "second": "Y", "second_percent": 25, "third": null, "third_percent": 0, "fourth": null, "fourth_percent": 0, "nitrogen": 0}, "nominal_atomic_percent": {"O": 65.22, "Si": 26.09, "Y": 8.7}, "method": "One cell of this glass, which learned potentials quenched from the melt and DFT then relaxed. One cell's values scatter about the glass's. Springs kept the hot anions from pairing. So fast a quench leaves more disorder than a real glass has, and the composition may really crystallise or unmix. VASP then calculated the cells in r²SCAN+rVV10 at one k-point, without spin. A cell counts as relaxed if no force is over 0.15 eV/Å. A learned potential proposes how the ions follow a strain or a field, and directions in which it slides are pinned. That can leave one cell's modulus a fifth too high. The moduli are Voigt's averages, an upper bound. Neighbours are counted within 1.32 times the cation's usual distance to its three nearest anions, and their means are over the cations. The mean bond length averages each kind of bond's median. The formation energy is from the elements' crystals and molecules, whose runs had their own cutoff and k-meshes, with no correction. The electrons' responses are plain r²SCAN's. The spectrum is of independent electrons on a finer mesh, with the empty bands raised by HSE06's shift. Tauc's line is fitted where α is 30,000 to 200,000 per cm, and no gap is given where it ends well below the cells' lowest transitions. The index is at 633 nm, from ε∞ in a finite field, with that spectrum's dispersion.", "check_against_measurements": {"summary": "Against measurements on dense films and bulk glasses of oxides and oxynitrides, this method's mean error, and its root-mean-square error in a change, were: density 1% low and 5% (45 cases); Young's modulus 18% low and 21% (29 cases); index 1% high and 3% (34 cases); dielectric constant κ 3% low and 37% (76 cases); Tauc gap 13% low and 23% (31 cases, and 1 with no value). Over amorphous materials of all sorts, they were 1% high and 2% for 50 bond lengths, and 1% high and 13% for 53 coordination numbers. No formation energy or thermal conductivity was compared.", "properties": {"density": {"bar": "met", "least_change_taken_as_resolved": "12%"}, "Young's modulus": {"bar": "missed, with an error in a change of 21% (23% among films), against a bar of 11% and 64% for predicting no change", "least_change_taken_as_resolved": "26%"}, "refractive index": {"bar": "missed, with an error in a change of 4.1% among films, against a bar of 3.5% and 19% for predicting no change", "least_change_taken_as_resolved": "7%"}, "dielectric constant κ": {"bar": "missed, with an error in a change of 37% (45% among films), against a bar of 15% and 90% for predicting no change", "least_change_taken_as_resolved": "57%"}, "Tauc gap": {"bar": "missed, with an error in a change of 23%, against a bar of 9% and 39% for predicting no change", "least_change_taken_as_resolved": "26%"}, "mean bond length": {"bar": "missed, with an error in a change of 2.7% among films, against a bar of 2% and 22% for predicting no change", "least_change_taken_as_resolved": "4%"}, "mean coordination number": {"bar": "missed, with an error in a change of 13% (15% among films), against a bar of 10% and 69% for predicting no change", "least_change_taken_as_resolved": "17%"}}}, "atoms_in_the_cell": {"O": 67, "Si": 26, "Y": 10}, "density_g_per_cm3": 3.183, "youngs_modulus_gpa": 68.118, "mean_coordination": 4.694, "mean_bond_length_angstrom": 1.882, "formation_energy_ev_per_atom": -3.207, "static_dielectric_constant": 7.373, "refractive_index": 1.635, "tauc_gap_ev": 6.555, "bulk_modulus_gpa": 46.91, "shear_modulus_gpa": 27.075, "electronic_dielectric_constant": 2.633, "hse06_gap_between_levels_at_gamma_ev": 5.796, "failures": [], "structure_from_the_learned_potential": {"cubic_cell_side_angstrom": 11.279, "positions_angstrom": {"O": [[7.053, 7.365, 2.599], [6.601, 7.339, 5.247], [1.715, 0.32, 2.792], [3.821, 11.083, 1.352], [1.002, 6.704, 9.499], [0.432, 5.62, 7.198], [4.247, 5.025, 6.029], [3.709, 6.973, 4.257], [7.215, 8.224, 8.61], [6.879, 2.134, 9.778], [5.855, 0.484, 5.681], [8.411, 0.632, 1.929], [8.219, 5.529, 4.364], [2.561, 8.326, 8.019], [2.132, 1.761, 8.3], [9.536, 8.754, 8.961], [4.522, 2.118, 7.705], [10.735, 1.529, 2.921], [10.6, 2.699, 7.633], [7.843, 7.216, 0.042], [10.08, 8.63, 6.484], [7.927, 9.705, 6.782], [5.103, 9.066, 7.416], [5.64, 4.237, 10.846], [0.724, 9.325, 9.656], [2.844, 8.237, 10.605], [0.782, 6.871, 1.968], [4.613, 8.526, 1.188], [1.637, 2.542, 4.171], [8.432, 9.334, 1.476], [8.644, 6.769, 7.244], [4.058, 0.799, 9.956], [2.254, 8.802, 3.074], [4.647, 9.461, 3.578], [3.342, 10.885, 7.686], [1.483, 0.85, 0.264], [0.403, 0.334, 5.12], [8.255, 4.303, 10.841], [6.532, 10.943, 8.796], [5.728, 5.358, 3.869], [10.566, 5.067, 3.405], [3.298, 4.46, 3.548], [4.184, 2.095, 4.344], [6.581, 1.672, 3.438], [1.213, 4.012, 9.136], [6.328, 5.478, 8.666], [10.581, 4.941, 0.799], [11.201, 9.454, 2.095], [6.205, 10.572, 1.761], [4.99, 6.699, 10.576], [6.875, 2.424, 0.97], [9.671, 3.657, 5.329], [8.546, 3.331, 2.809], [6.292, 3.042, 5.697], [3.782, 4.92, 8.996], [3.257, 9.163, 5.644], [8.082, 3.671, 7.451], [0.167, 7.809, 4.287], [5.266, 9.284, 10.109], [3.135, 2.313, 1.925], [10.749, 11.008, 8.032], [9.494, 6.972, 2.089], [8.682, 1.376, 6.391], [10.291, 2.618, 10.833], [7.859, 10.208, 3.946], [10.192, 11.009, 10.479], [10.193, 5.15, 9.532]], "Si": [[0.724, 1.198, 3.831], [3.363, 8.528, 4.168], [3.061, 2.86, 3.467], [4.401, 8.13, 10.917], [3.549, 1.037, 8.45], [9.244, 4.267, 3.918], [2.519, 0.854, 1.474], [4.719, 9.901, 2.002], [6.127, 9.384, 8.687], [8.215, 7.712, 1.475], [10.745, 5.963, 2.018], [3.477, 9.378, 7.229], [6.948, 3.312, 10.863], [9.927, 4.137, 10.848], [8.74, 8.447, 7.495], [9.314, 2.847, 6.743], [7.753, 10.463, 2.394], [5.1, 5.311, 9.736], [7.668, 2.059, 2.348], [0.695, 8.299, 2.858], [4.189, 5.439, 4.474], [1.742, 8.118, 9.427], [0.428, 5.347, 8.79], [6.904, 6.486, 3.926], [5.705, 1.84, 4.806], [10.563, 9.996, 9.287]], "Y": [[0.206, 1.657, 9.272], [10.492, 6.648, 5.746], [5.862, 0.393, 10.788], [2.801, 3.774, 7.579], [6.74, 1.648, 7.538], [8.198, 6.362, 9.451], [10.866, 0.1, 1.253], [6.612, 5.096, 6.517], [6.339, 9.618, 5.37], [9.951, 10.822, 6.008]]}}, "structure_relaxed_by_dft": {"cubic_cell_side_angstrom": 11.197, "positions_angstrom": {"O": [[6.989, 7.354, 2.515], [6.486, 7.249, 5.16], [1.63, 0.296, 2.741], [3.758, 11.014, 1.336], [0.941, 6.708, 9.499], [0.652, 5.486, 7.219], [4.216, 4.984, 5.947], [3.596, 6.956, 4.25], [7.187, 8.166, 8.439], [6.888, 2.075, 9.711], [5.789, 0.479, 5.628], [8.343, 0.654, 1.867], [8.05, 5.445, 4.217], [2.517, 8.266, 7.966], [2.109, 1.787, 8.216], [9.5, 8.659, 8.87], [4.524, 2.147, 7.651], [10.473, 0.889, 3.54], [10.597, 2.773, 7.617], [7.783, 7.185, 11.16], [10.154, 8.598, 6.401], [7.983, 9.672, 6.649], [5.038, 8.975, 7.33], [5.512, 4.142, 10.656], [0.73, 9.337, 9.59], [2.822, 8.217, 10.561], [0.831, 6.783, 1.892], [4.601, 8.457, 1.207], [1.506, 2.445, 4.143], [8.39, 9.298, 1.399], [8.683, 6.73, 7.099], [4.013, 0.852, 9.92], [2.295, 8.794, 2.944], [4.631, 9.429, 3.576], [3.34, 10.822, 7.685], [1.381, 0.859, 0.258], [0.892, 0.107, 5.398], [8.153, 4.316, 10.736], [6.478, 10.853, 8.68], [5.559, 5.347, 3.673], [10.503, 5.064, 3.389], [3.084, 4.452, 3.561], [4.09, 2.115, 4.327], [6.48, 1.657, 3.381], [1.229, 3.962, 9.279], [6.248, 5.48, 8.554], [10.509, 4.852, 0.797], [11.111, 9.309, 2.033], [6.144, 10.523, 1.701], [4.944, 6.623, 10.532], [6.8, 2.496, 0.986], [9.626, 3.791, 5.365], [8.604, 3.216, 2.83], [6.273, 3.035, 5.615], [3.676, 5.018, 8.835], [3.151, 9.162, 5.591], [8.029, 3.679, 7.455], [0.342, 7.699, 4.244], [5.252, 9.194, 10.03], [3.029, 2.318, 1.915], [10.591, 10.997, 8.017], [9.438, 6.927, 2.02], [8.703, 1.429, 6.332], [10.118, 2.552, 10.786], [7.787, 10.118, 3.869], [10.051, 10.869, 10.502], [10.121, 5.099, 9.452]], "Si": [[0.811, 0.936, 4.05], [3.312, 8.518, 4.134], [2.928, 2.843, 3.461], [4.377, 8.06, 10.86], [3.536, 1.083, 8.394], [9.176, 4.273, 3.909], [2.455, 0.857, 1.439], [4.667, 9.847, 1.993], [6.077, 9.292, 8.589], [8.162, 7.674, 1.398], [10.685, 5.913, 1.976], [3.416, 9.333, 7.169], [6.868, 3.297, 10.753], [9.815, 4.089, 10.76], [8.775, 8.411, 7.362], [9.292, 2.902, 6.744], [7.685, 10.399, 2.328], [5.009, 5.291, 9.606], [7.596, 2.062, 2.329], [0.764, 8.201, 2.781], [4.077, 5.419, 4.403], [1.718, 8.105, 9.389], [0.485, 5.291, 8.835], [6.771, 6.433, 3.804], [5.623, 1.839, 4.76], [10.45, 9.947, 9.247]], "Y": [[0.221, 1.64, 9.27], [10.623, 6.588, 5.763], [5.827, 0.37, 10.689], [2.677, 3.807, 7.487], [6.733, 1.634, 7.469], [8.156, 6.323, 9.301], [10.72, 0.049, 1.35], [6.545, 5.073, 6.428], [6.325, 9.543, 5.329], [10.018, 10.823, 5.853]]}}, "run_times": ["melt and quench on the learned potential PET-MAD-S 1.6 (with VASP's single points, to correct its pressure), 6 runs (98 to 103 atoms): 5,179 to 6,563 s each on 4 vCPUs (AMD EPYC).", "r²SCAN+rVV10 relaxation in VASP, 6 runs (98 to 103 atoms): 454 to 1,474 s each on 16 vCPUs (AMD EPYC, Intel Xeon).", "r²SCAN response to a field in VASP, 4 runs (98 to 103 atoms): 1,644 to 3,008 s each on 16 vCPUs (AMD EPYC, Intel Xeon).", "r²SCAN+rVV10 force constants in VASP, 4 runs (98 to 103 atoms): 457 to 1,155 s each on 16 vCPUs (AMD EPYC, Intel Xeon).", "r²SCAN+rVV10 elastic constants in VASP, 6 runs (98 to 103 atoms): 714 to 1,107 s each on 16 vCPUs (AMD EPYC, Intel Xeon).", "HSE06 levels in VASP, 4 runs (98 to 103 atoms): 197 to 326 s each on 16 vCPUs (AMD EPYC).", "r²SCAN optical spectrum in VASP, 4 runs (98 to 103 atoms): 409 to 1,090 s each on 16 vCPUs (AMD EPYC, Intel Xeon).", "r²SCAN response to a field in VASP (again, by damped steps, as the Born charges had missed their sum rule) (98 atoms): 3,013 s on 16 vCPUs (AMD EPYC)."]}